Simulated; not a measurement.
{"formula": "TlPb2NpCl8", "space_group": "Pmmm", "property": "effective masses", "method": {"name": "r²SCAN+rVV10 without spin–orbit coupling or phonons, as the bare bands' conductivity masses, averaged over each edge's carriers at 300 K", "program": "The DFT code and BoltzTraP2 26.3.1"}, "notes": ["A carrier's mass is the harmonic mean over directions.", "The distance to the next band is the least at one k-point, among the states within 0.1 eV of the edge.", "A density-of-states mass is that of one band with both spins which would hold as many carriers.", "The moments are held in their order, which a real crystal may have lost at 300 K. Another order, even of nearly the same energy, can halve or double a heavy mass.", "Values are capped at 50 mₑ. A heavier mass is only rough, and the interpolation's noise can make it far too light.", "In reality an actinide's 5f bands are much changed by spin–orbit coupling and by correlation, which are left out, so the figures for any edge that is made of them are only a rough guide.", "Coordinates of k are in the reciprocal axes of the conventional cell.", "The remaining notes are on the crystal's structure and ground state.", "A partly filled 5f shell has several states in r²SCAN, and a calculation can end in one that is up to 0.1 eV per atom above the lowest, with another gap and another ranking of the magnetic orders.", "The ground state's moments on neptunium are the spins alone, without the orbital moments that spin–orbit coupling brings. The real moments on neptunium, and their order, may be quite different, or they may vanish.", "r²SCAN puts the filled 5f levels of neptunium too high and the empty ones too low, so the real gap may be much wider than r²SCAN's, as it was by 1.5 to 2 eV in our tests of three dioxides.", "With spin–orbit coupling a gap in r²SCAN+rVV10 is usually too narrow, so it needn't be nearer the real one than the gap without.", "r²SCAN+rVV10 can choose the wrong magnetic order, or give one to a crystal that really has none."], "caution": "Some of these results are doubtful; see the notes after them.", "values": {"electron_mass_mₑ": 22, "electron_masses_by_direction_mₑ": {"along a": 11, "along b": 24, "along c": "over 50"}, "electron_density_of_states_mass_mₑ": 11, "effective_density_of_conduction_states_at_300_K_per_cm3": 9.8e+20, "conduction_bottom_at": "near k = (0.32, 0, 0.39)", "distance_to_the_next_conduction_band_of_its_spin_eV": 0.02, "distance_to_the_conduction_bottom_of_the_other_spin_eV": 0.06, "hole_mass_mₑ": 17, "hole_masses_by_direction_mₑ": {"along b": 6.2, "along a": "over 50", "along c": "over 50"}, "hole_density_of_states_mass_mₑ": 11, "effective_density_of_valence_states_at_300_K_per_cm3": 9.3e+20, "valence_top_at": "zone-boundary point k = (0.5, 0, 0.5)", "distance_to_the_next_valence_band_of_its_spin_eV": 0.05, "distance_to_the_valence_top_of_the_other_spin_eV": 1.12}, "structure": {"cell": {"a": 4.963, "b": 7.075, "c": 9.734}, "sites": [["Tl", "1a", 0, 0, 0], ["Pb", "2t", 0.5, 0.5, 0.239], ["Np", "1c", 0, 0, 0.5], ["Cl", "2o", 0.5, 0.2677, 0], ["Cl", "2p", 0.5, 0.2248, 0.5], ["Cl", "4u", 0, 0.2544, 0.2744]], "relaxed_in": "r²SCAN+rVV10", "starting_structure": "a calculated one from the Alexandria database"}, "ground_state": {"method": "r²SCAN+rVV10", "program": "dft", "energy_above_hull_meV_per_atom": 57, "magnetic_order": "ferromagnetic", "kind_of_order_is_decided_in_this_method": false}, "notes_on_the_results": {"notes": ["Electrons, whose edge lies at a point near k = (0.32, 0, 0.39): 11.3 mₑ along a, 24.4 along b and 170 along c, with a harmonic mean of 22.1. Their density-of-states mass, that of one band with both spins which would hold as many carriers as all their valleys do, is 11.5 mₑ. At the edge's own wavevector, the next band of its spin lies 0.12 eV higher. Among the states within 0.1 eV of the edge, that vertical distance falls to about 0.02 eV. The other spin's edge lies about 0.06 eV higher.", "The valence band comes within 0.02 eV of its top at a point near k = (0.32, 0, 0.39) too.", "Holes, whose edge lies at the zone-boundary point k = (0.5, 0, 0.5): 6.20 mₑ along b, 73 along a and 630 along c, with a harmonic mean of 17.0. Their band comes within 0.02 eV of that edge at a point near k = (0.32, 0, 0.39), where the gap counts as direct. Their density-of-states mass, that of one band with both spins which would hold as many carriers as all their valleys do, is 11.1 mₑ. At the edge's own wavevector, the next band of its spin lies 0.15 eV lower. Among the states within 0.1 eV of the edge, that vertical distance falls to about 0.05 eV. The other spin's edge lies about 1.12 eV lower.", "HSE06 puts the conduction bottom at zone-boundary point k = (0, 0.5, 0), so the electrons' masses may differ from these.", "HSE06 puts the valence top at zone-boundary point k = (0, 0, 0.5), so the holes' masses may differ from these.", "The remaining notes are on the crystal's structure and ground state.", "The crystal's relaxation moved far from the starting structure.", "The crystal's relaxation began in space group P2/m with 12 atoms in the primitive cell, and ended within 0.03 Å of the higher symmetry of space group Pmmm.", "The magnetic order is undecided, since the lowest states are too close to rank with confidence."], "on_the_method": {"known_error": "We have no test on magnets or on bands as narrow as its electrons' and holes', whose masses depend strongly on the functional, and whose real carriers often hop as small polarons."}}, "run_times": {"this_property": ["r²SCAN+rVV10 single point with band energies, 7 runs (12 atoms, 144 k-points, spin-polarised): from 36 s (bands at 199 k-points) to 2.4 min (bands at 162 k-points) on 16 vCPUs, summing to 9.3 min.", "BoltzTraP2, band interpolation and Boltzmann transport (12 atoms, 9 bands, 648 irreducible k-points): 17 s on 4 vCPUs (AMD EPYC).", "Together these used 2.5 vCPU-hours."]}}